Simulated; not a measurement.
{"formula": "AgHg2InS4", "space_group": "I-42m", "property": "infrared spectrum", "method": {"name": "r²SCAN+rVV10, from the harmonic vibrations at Γ and the Born charges, with the response to a field in r²SCAN", "program": "dft", "known_error": "In our tests of r²SCAN on 200 measured infrared and Raman lines of 41 crystals, half of the frequencies were within 1.6% and nine in ten within 7%, soft ones worst, but no intensity was compared with a measurement."}, "notes": ["By symmetry, the optical modes are 2A1 + 2B1, seen in Raman spectra alone; 4B2 + 6E, seen in both Raman and infrared spectra; and A2, seen in neither.", "The lines are at their harmonic, transverse frequencies. Stability away from Γ wasn't calculated. Intensities are areas, averaged over directions and for a mole of the formula as it's written. A relative one has the largest as 100, and is null where symmetry forbids the line. Brackets give the direction of the field that is absorbed. Only the main shares of the kinetic energy are given. A line with no motion named may still stretch bonds.", "The remaining notes are on the crystal's structure and ground state.", "The ground state's two gaps alone don't show whether spin–orbit coupling has inverted the bands.", "r²SCAN+rVV10 puts Cu's and Ag's filled d levels too high, so such a compound's gap is typically 0.6 to 1.1 eV too narrow, and can close."], "caution": "Some of these results are doubtful; see the notes after them.", "values": {"infrared_active_lines": 10, "strongest_line_cm-1": null}, "structure": {"cell": {"a": 5.883, "c": 11.514}, "sites": [["Ag", "2a", 0, 0, 0], ["Hg", "4d", 0, 0.5, 0.25], ["In", "2b", 0, 0, 0.5], ["S", "8i", 0.2457, 0.2457, 0.3789]], "relaxed_in": "r²SCAN+rVV10", "starting_structure": "a calculated one from the Alexandria database"}, "ground_state": {"method": "r²SCAN+rVV10", "program": "dft", "energy_above_hull_meV_per_atom": 23, "magnetic_order": "none"}, "notes_on_the_results": {"notes": ["In r²SCAN+rVV10 the least direct gap is only 0.22 eV, which is too small for us to rely on the response to a field. The response to a field didn't converge with the k-points. The DFT code puts the error of ε∞ at 0.8. So the spectrum's numbers are only as calculated, and none but the number of lines counts as a value.", "The Born charges, as means over directions and each element's atoms, are 1.25 for Ag, 2.79 for Hg, 2.94 for In and −2.44 for S.", "The highest longitudinal wave lies at 323 cm⁻¹.", "Spin–orbit coupling may invert the bands, and these values, which leave it out, could then be far off."]}, "run_times": {"this_property": ["r²SCAN+rVV10 finite-difference Γ-point phonons with their ground state, 2 runs (8 atoms): 2.4 min (200 k-points) and 6.0 min (800 k-points) on 16 vCPUs.", "r²SCAN DFPT permittivity and Born charges with their ground state, 2 runs (8 atoms): 37 min (200 k-points, 4,992-point non-uniform k-mesh for the field's response in a reduced basis) and 49 min (800 k-points) on 32 vCPUs.", "Together these used 48 vCPU-hours."]}}